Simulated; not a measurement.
{"formula": "MgAl2Te3Se", "space_group": "P1", "property": "band gap under pressure", "method": {"name": "r²SCAN+rVV10, from cells of slightly less and more volume with the shape and atoms relaxed, at 0 K", "program": "dft", "known_error": "In our tests of r²SCAN on nine mostly stiff crystals without moments, the gap's dE/d ln V was on average 1.0 eV from the measured one and its dE/dP 7 meV per GPa, though a soft crystal's error per GPa can be many times that."}, "notes": ["The slopes leave out spin–orbit coupling, which can change them.", "The remaining notes are on the crystal's structure and ground state.", "The gap in r²SCAN+rVV10 is typically 20 to 30% too narrow, by our tests.", "With spin–orbit coupling a gap in r²SCAN+rVV10 is usually too narrow, so it needn't be nearer the real one than the gap without."], "caution": "Some of these results are doubtful; see the notes after them.", "structure": {"cell": {"a": 6.065, "b": 6.126, "c": 7.12, "alpha": 115.15, "beta": 113.92, "gamma": 90.99}, "sites": [["Mg", "1a", 0, 0, 0], ["Al", "1a", 0.5259, 0.5261, 0.0039], ["Al", "1a", 0.7603, 0.286, 0.5198], ["Te", "1a", 0.1463, 0.1438, 0.7357], ["Te", "1a", 0.4037, 0.8854, 0.2825], ["Te", "1a", 0.9043, 0.4293, 0.2813], ["Se", "1a", 0.6249, 0.6222, 0.7473]], "relaxed_in": "r²SCAN+rVV10", "starting_structure": "a calculated one from the Open Quantum Materials Database"}, "values": {"gap_slope_with_pressure_meV_per_GPa": null, "gap_slope_with_log_volume_eV": null, "least_direct_gap_slope_with_log_volume_eV": null, "hydrostatic_bulk_modulus_GPa": 33.2}, "ground_state": {"method": "r²SCAN+rVV10", "program": "dft", "energy_above_hull_meV_per_atom": 10, "band_gap_eV": 2.56, "band_gap_with_spin_orbit_eV": 2.37, "magnetic_order": "none"}, "notes_on_the_results": {"notes": ["With 2% less and more volume (steps of 0.02 in ln V), and the shape and atoms relaxed, the pressure changes by +0.69 and −0.63 GPa, which is a bulk modulus of 33.2 GPa. Each 1% of volume changes a by 0.37%, b by 0.37% and c by 0.29%, and the angles too.", "The r²SCAN+rVV10 gap changes by −35 meV when squeezed and by +21 meV when stretched. Those make no single slope. The squeezed side alone gives a dE/d ln V of 1.74 eV and the stretched side 1.05, and neither counts as a result.", "The least direct gap changes by −36 meV when squeezed and by +19 meV when stretched. Those make no single slope. The squeezed side alone gives a dE/d ln V of 1.81 eV and the stretched side 0.94, and neither counts as a result."]}, "run_times": {"this_property": ["r²SCAN+rVV10 relaxation in a fixed cell, 9 runs (7 atoms, 180 k-points): from 17 s (5 steps) to 55 s (4 steps) on 16 vCPUs, summing to 4.8 min.", "r²SCAN+rVV10 single point with band energies, 3 runs (7 atoms, 48 k-points, bands at 98 k-points): 6 to 18 s each on 16 vCPUs, summing to 36 s.", "Together these used 87 vCPU-minutes."]}}